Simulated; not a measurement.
{"formula": "Ba6Ag5Zn", "space_group": "Cmmm", "property": "relaxed structure and formation energy", "method": {"name": "r²SCAN", "program": "dft", "known_error": "On alloys and other crystals with few anions or none in our tests, it missed measured formation enthalpies by 0.05 eV per atom and volumes by 1.5% on average. Its competing phases and elements may have used any of our builds. Put on one zero, their energies agreed within 0.13 meV per atom in nine of ten, but about one magnetic run in fifty ended in another state."}, "notes": ["A learned potential took the relaxation's first steps, and DFT finished it. No distortion of lower symmetry was looked for, except any that an order of spins or orbitals brings, so the crystal may be unstable against one.", "The hull is built from a list of measured and predicted phases of these elements, in the same method. Most of those were relaxed by a learned potential and then loosely by DFT, which in a few left the potential's cell as it was.", "In our tests the cohesive energies of 22 transition metals missed by 0.4 eV per atom on average, and a compound carries its elements' errors in proportion.", "The states at the Fermi level are averaged over about 0.1 eV.", "A label such as Ba1 counts that element's sites, in the structure's order.", "The formation energy is relative to bcc Ba, fcc Ag and hcp Zn.", "Our list of phases has no other structure of this formula, so none was compared."], "structure": {"cell": {"a": 5.779, "b": 17.321, "c": 8.162}, "sites": [["Ba", "4k", 0, 0, 0.2522], ["Ba", "8n", 0, 0.3341, 0.2521], ["Ag", "2b", 0.5, 0, 0], ["Ag", "4i", 0, 0.1681, 0], ["Ag", "4j", 0, 0.1644, 0.5], ["Zn", "2c", 0.5, 0, 0.5]], "relaxed_in": "r²SCAN", "before_relaxation": {"source": "a calculated one from the Alexandria database", "space_group": "Cmmm", "cell": {"a": 5.824, "b": 17.469, "c": 8.246}, "sites": [["Ba", "4k", 0, 0, 0.2518], ["Ba", "8n", 0, 0.3341, 0.2519], ["Ag", "2b", 0.5, 0, 0], ["Ag", "4i", 0, 0.168, 0], ["Ag", "4j", 0, 0.165, 0.5], ["Zn", "2c", 0.5, 0, 0.5]]}}, "values": {"formation_energy_eV_per_atom": -0.212, "energy_above_hull_meV_per_atom": 42, "cohesive_energy_eV_per_atom": 2.55, "band_gap_eV": 0.0, "states_at_fermi_level_per_eV_per_atom": 0.96, "unenhanced_sommerfeld_coefficient_mJ_per_K2_per_mol_of_atoms": 2.26, "density_g_per_cm3": 5.81, "volume_Å3_per_atom": 34.04, "magnetic_order": "none", "dimensions_of_bonding": 3, "is_polar": false, "nearest_neighbours_Å": {"Ba–Ag": 3.49, "Ba–Zn": 3.51}, "neighbours": {"Ba1": "6 Ag (2 at 3.49, 2 at 3.55 and 2 at 3.57 Å), 2 Zn at 3.53 Å and 6 Ba (1 at 4.05, 4 at 4.08 and 1 at 4.12 Å)", "Ba2": "1 Zn at 3.51 Å, 7 Ag at 3.53 to 3.57 Å and 6 Ba at 4.05 to 4.11 Å", "Ag1": "8 Ba (4 at 3.53 and 4 at 3.55 Å) [cube]", "Ag2": "8 Ba (2 at 3.54, 4 at 3.55 and 2 at 3.57 Å)", "Ag3": "8 Ba (2 at 3.49, 4 at 3.53 and 2 at 3.57 Å)", "Zn": "8 Ba (4 at 3.51 and 4 at 3.53 Å) [cube]"}, "lowest_mixture_of_other_formulas": [{"formula": "BaAg", "space_group": "Pnma", "share_of_atoms": 0.833, "formation_energy_eV_per_atom": -0.267, "structure_is_from": "the Materials Project"}, {"formula": "Ba2Zn3", "space_group": "Immm", "share_of_atoms": 0.104, "formation_energy_eV_per_atom": -0.215, "structure_is_from": "Alexandria"}, {"formula": "Ba2Zn", "space_group": "I4/mmm", "share_of_atoms": 0.062, "formation_energy_eV_per_atom": -0.149, "structure_is_from": "the Materials Project"}], "energy_above_that_mixture_meV_per_atom": 42}, "notes_on_the_results": {"notes": ["Weak moments appear on a coarse mesh of k-points, but not on the finest."]}, "run_times": {"relaxation_and_ground_state": ["The learned potential PET-MAD, first guess at the structure, which DFT may not use (12 atoms): 19 s on 4 vCPUs (AMD EPYC).", "r²SCAN single point, 4 runs (12 atoms): from 14 s (72 k-points, light settings) to 38 s (72 k-points, spin-polarised, light settings) on 4 vCPUs, summing to 1.9 min.", "r²SCAN single point, 2 runs (12 atoms, 216 k-points, spin-polarised): 34 to 38 s each on 16 vCPUs (AMD EPYC).", "r²SCAN relaxation, 2 runs (12 atoms, 120 k-points, spin-polarised, 4 steps): 31 to 37 s each on 16 vCPUs (AMD EPYC).", "r²SCAN single point with band energies (12 atoms, 144 k-points, bands at 118 k-points): 24 s on 16 vCPUs (AMD EPYC).", "Together these used 53 vCPU-minutes."]}}